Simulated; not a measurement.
{"formula": "Na2SnTeS4", "space_group": "I-4", "property": "effective masses", "method": {"name": "r²SCAN+rVV10 without spin–orbit coupling or phonons, as the bare bands' conductivity masses, averaged over each edge's carriers at 300 K", "program": "The DFT code and BoltzTraP2 26.3.1", "known_error": "We have no test on bands as narrow as its holes', whose masses depend strongly on the functional, and whose real carriers often hop as small polarons, while in our tests the electrons' masses of 12 semiconductors were 8% off HSE06's."}, "notes": ["A carrier's mass is the harmonic mean over directions.", "The distance to the next band is the least at one k-point, among the states within 0.1 eV of the edge.", "Coordinates of k are in the reciprocal axes of the conventional cell.", "The remaining notes are on the crystal's structure and ground state.", "The gap in r²SCAN+rVV10 is typically 20 to 30% too narrow, by our tests."], "structure": {"cell": {"a": 7.439, "c": 7}, "sites": [["Na", "2a", 0, 0, 0], ["Na", "2c", 0, 0.5, 0.25], ["Sn", "2b", 0, 0, 0.5], ["Te", "2d", 0, 0.5, 0.75], ["S", "8g", 0.1759, 0.1844, 0.7148]], "relaxed_in": "r²SCAN+rVV10", "starting_structure": "a calculated one from the Alexandria database"}, "values": {"electron_mass_mₑ": 0.68, "electron_masses_by_direction_mₑ": {"in the ab plane": 0.51, "along c": 2.1}, "electron_density_of_states_mass_mₑ": 2.0, "effective_density_of_conduction_states_at_300_K_per_cm3": 7.1e+19, "conduction_bottom_at": "near k = (0.19, 0.31, 0)", "distance_to_the_next_conduction_band_eV": 0.42, "hole_mass_mₑ": 5.7, "hole_masses_by_direction_mₑ": {"in the ab plane": 4.5, "along c": 12}, "hole_density_of_states_mass_mₑ": 13, "effective_density_of_valence_states_at_300_K_per_cm3": 1.1e+21, "valence_top_at": "zone-boundary point k = (0.5, 0.5, 0)", "distance_to_the_next_valence_band_eV": 0.43}, "ground_state": {"method": "r²SCAN+rVV10", "program": "dft", "energy_above_hull_meV_per_atom": 77, "magnetic_order": "none"}, "run_times": {"this_property": ["r²SCAN+rVV10 single point with band energies, 2 runs (8 atoms, 45 k-points): 8 s (bands at 2 k-points) and 17 s (bands at 42 k-points) on 4 vCPUs (Intel Xeon).", "r²SCAN+rVV10 single point with band energies, 5 runs (8 atoms, 45 k-points): from 7 s (bands at 256 k-points) to 26 s (bands at 320 k-points) on 16 vCPUs, summing to 89 s.", "BoltzTraP2, band interpolation and Boltzmann transport (8 atoms, 4 bands, 796 irreducible k-points): 25 s on 4 vCPUs (AMD EPYC).", "Together these used 27 vCPU-minutes."]}}